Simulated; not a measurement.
{"formula": "Y4TlIn3", "space_group": "P4/mmm", "property": "optical response and colour of a metal", "method": {"name": "r²SCAN", "program": "dft", "known_error": "In our tests on 21 metals, its reflectance near 633 nm missed the measured one by 4 percentage points in the median, but by 19 to 28 in copper, TiN and AuAl₂, and in an earlier test by 38 in VN."}, "notes": ["The spectrum is that of independent particles, without local fields or spin–orbit coupling. The free electrons' damping isn't calculated, but taken as 0.1 eV. The transitions between bands are smeared by 0.1 eV, and their lifetimes, which would smooth peaks and dips, are left out.", "A reflectance is a flat surface's at normal incidence, and the colour is that of its mirror reflection in daylight. They and ε are means over polarisations. The film is free-standing and has that mean ε, and the sunlight is AM1.5G. The sphere is far smaller than the wavelength, and a value for a range is a mean over photon energy.", "The lowest plasmon is taken as the first energy at which ε₁ rises through zero with an ε₂ under 2, or under 5 if that zero is sharp. The strongest peak of energy loss can lie far higher. Over 8 eV ε₁ often grazes zero, so the plasmon can be many eV wide, and another zero could have counted. Its energy hasn't been tested against measurement."], "values": {"unscreened_plasma_energy_of_free_electrons_eV": 3.67, "least_unscreened_plasma_energy_over_polarisations_eV": 3.43, "polarisation_of_plasmon_and_onset": "none, as they are those of the mean ε", "lowest_plasmon_eV": 12.1, "interband_onset_eV": null, "reflectance_percent": {"450 nm": 63, "550 nm": 61, "633 nm": 61, "650 nm": 61}, "permittivity_at_633_nm": {"ε1": -4.7, "ε2": 25}, "interband_ε2": {"0.5 eV": 16, "0.75 eV": 22, "1 eV": 44, "1.25 eV": 42, "1.5 eV": 32, "2 eV": 24, "3 eV": 10, "5 eV": 6.4}, "plasmonic_quality_−ε1/ε2_at_633_nm": 0.18, "colour_CIELAB": {"L*": 82, "a*": 0, "b*": -2, "C*": 2}, "sunlight_absorbed_by_an_opaque_piece_percent": 39, "daylight_through_a_10_nm_film_percent": 19, "width_of_hyperbolic_range_eV": 0.0, "absorption_of_a_small_sphere_in_water_um2_per_um3": {"400 to 700 nm": 15, "700 to 1350 nm": 3.8}, "mean_interband_ε2_from_800_to_2500_nm": 33}, "structure": {"cell": {"a": 3.736, "c": 15.271}, "sites": [["Y", "2g", 0, 0, 0.1265], ["Y", "2g", 0, 0, 0.3759], ["Tl", "1c", 0.5, 0.5, 0], ["In", "1d", 0.5, 0.5, 0.5], ["In", "2h", 0.5, 0.5, 0.251]], "relaxed_in": "r²SCAN", "starting_structure": "a calculated one from the Alexandria database"}, "ground_state": {"method": "r²SCAN", "program": "dft", "energy_above_hull_meV_per_atom": 25, "magnetic_order": "none"}, "notes_on_the_results": {"notes": ["The free electrons' plasma energy is 3.67 eV (3.8 across c and 3.4 along c). The mean ε₁ first rises through zero at 0.58 eV, but with an ε₂ of 23 that is too damped to count as a plasmon. The lowest zero that is sharp, or has little loss, is the plasmon at 12.10 eV.", "Up to 8 eV, the mean ε₂ of the transitions between bands has local peaks of 47 at 1.1 eV and 8.0 at 5.8 eV. It is already over 1 at 0.3 eV, the lowest energy that is looked at, so no onset is given. A clear window, in which it stays under 1 just above the plasmon, is looked for only where the plasmon lies under 5 eV.", "Between 0.5 and 5 eV, a small sphere of it in water absorbs with its most prominent peak at 4.36 eV, where its cross-section for each volume is 87 μm² per μm³ and ε is −1.9 + 4.2i for the polarisation that absorbs most. The sphere's plasmon needs ε₁ near −3.5 and a small ε₂.", "From 1.24 eV to 1.56 eV, ε₁ is negative for one polarisation and positive for another. But to count as hyperbolic it has to be larger in size than ε₂ in both, and no such range is 0.05 eV wide. Within that stretch it comes nearest at 1.33 eV, where ε is 2.2 + 40i across c and −1.8 + 37i along c."]}, "run_times": {"this_property": ["r²SCAN single point with independent-particle optics (8 atoms, 256 k-points, 128-point k-mesh for the optics, 129 bands, k·p interpolation between the k-points): 1.8 min on 4 vCPUs (Intel Xeon)."]}}